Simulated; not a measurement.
{"formula": "Y2NiAlO6", "space_group": "P2_1/c", "property": "surface energy and band edges", "of": {"face": "(0 0 1)", "terminations": ["Y2O2, with 2 O at 1.48 Å beneath it as cut", "2 O, with NiAl at 0.35 Å beneath it as cut"]}, "method": {"name": "r²SCAN+U (U = 2.4 eV on Ni) on a slab", "program": "dft"}, "notes": ["The cut breaks 20.9 Y–O (2.27 to 2.54 Å), 3.5 Al–O (1.90 Å) and 3.5 Ni–O (1.89 Å) bonds per nm², for the two new faces together.", "The slab's two sides differ, so its energy and stress are their means, and any pair of numbers is in the order of the terminations.", "With a U, the d or f electrons at a face may have several states, and no other was sought.", "The slab is bare and stoichiometric. A learned potential (PET-OMat) chose its cut.", "The remaining notes are on the crystal's structure and ground state.", "In our tests on oxides, the gap in r²SCAN with a U missed measured ones by 0.5 eV on average, and was about as often too wide as too narrow.", "r²SCAN+U can choose the wrong magnetic order, or give one to a crystal that really has none."], "caution": "Some of these results are doubtful; see the notes after them.", "structure": {"cell": {"a": 5.183, "b": 5.545, "c": 8.946, "beta": 125.41}, "sites": [["Y", "4e", 0.2316, 0.0727, 0.7492], ["Ni", "2a", 0, 0, 0], ["Al", "2d", 0.5, 0, 0.5], ["O", "4e", 0.1615, 0.1825, 0.452], ["O", "4e", 0.2569, 0.6974, 0.4528], ["O", "4e", 0.3445, 0.0248, 0.2491]], "relaxed_in": "r²SCAN+U (U = 2.4 eV on Ni)", "starting_structure": "a calculated one from the Alexandria database", "slab": {"atoms": 60, "thickness_A": 21.9, "surface_cell": {"a": 5.18, "b": 5.54, "gamma": 90.0}}}, "values": {"mean_surface_energy_J_per_m2": null, "ionisation_energy_eV": null, "electron_affinity_eV": null}, "ground_state": {"method": "r²SCAN+U", "program": "dft", "energy_above_hull_meV_per_atom": 32, "magnetic_order": "ferromagnetic", "kind_of_order_is_decided_in_this_method": false}, "notes_on_the_results": {"notes": ["As cut, the slab has an electric field inside, from a polar cut or from charge that passes between its sides, and it wasn't relaxed. Another termination of this face needn't have one. Such a field tilts a slab's levels, and makes its energy depend on its thickness. So its figures are unreliable, and none is given as a value.", "The remaining notes are on the crystal's structure and ground state.", "The magnetic order is undecided, since the lowest states are too close to rank with confidence.", "The gap depends on the order: in r²SCAN+U and on the same k-points, another state, with opposed spins and no net moment, has a gap that is 0.19 eV wider."], "on_the_method": {"known_error": "None applies, since it gives no value."}}, "run_times": {"this_property": ["The learned potential PET-OMat, first guess at the structure, which DFT may not use (20 atoms): 15 s on 4 vCPUs (AMD EPYC).", "The learned potential PET-OMat, screening and relaxations of candidate slabs, 4 runs: from 89 s (at most 96 atoms, 1 face) to 3.8 min (at most 96 atoms, 14 faces) on 16 vCPUs, summing to 9.0 min.", "r²SCAN+U relaxation in a fixed cell, 8 runs (spin-polarised): from 29 s (20 atoms, 156 k-points, 5 steps) to 5.3 min (120 atoms, 12 k-points, cell with vacuum, 6 steps) on 16 vCPUs, summing to 19 min.", "r²SCAN+U single point, 15 runs (spin-polarised): from 10 s (20 atoms, 168 k-points) to 5.5 min (60 atoms, 110 k-points, cell with vacuum) on 16 vCPUs, summing to 22 min.", "r²SCAN+U single point with band energies, 3 runs (spin-polarised): from 6 s (20 atoms, 96 k-points, bands at 1 k-point) to 5.3 min (120 atoms, 18 k-points, bands at 22 k-points, cell with vacuum) on 16 vCPUs (AMD EPYC), summing to 7.0 min.", "r²SCAN+U single point with band energies (20 atoms, 36 k-points, bands at 1 k-point, spin-polarised): 8 s on 4 vCPUs (AMD EPYC).", "HSE06 single point with band energies (20 atoms, 36 k-points, bands at 5 k-points, spin-polarised): 56 s on 16 vCPUs (Intel Xeon).", "HSE06 single point (40 atoms, 12 k-points, spin-polarised, cell with vacuum): 24 min on 16 vCPUs (AMD EPYC).", "HSE06 single point (80 atoms, 6 k-points, spin-polarised, cell with vacuum): 54 min on 32 vCPUs (AMD EPYC).", "Together these used 51 vCPU-hours.", "These runs were for 4 cuts of its faces together."]}}